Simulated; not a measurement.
{"formula": "Nb3V3Rh2", "space_group": "R32", "property": "Bader charges", "method": {"name": "r²SCAN, with Bader's analysis of the density", "program": "our DFT code", "known_error": "In our tests on over 100 crystals, our DFT code's and VASP's mean charges of an element differed by 0.01 e in the median, and by about 0.3 e at most, in perchlorates, where our DFT code's match a calculation with all the electrons."}, "notes": ["A Bader charge is not an oxidation state: in a salt it's usually smaller, and in an alloy it also counts how the atoms share the space.", "Our own script averages the atoms' charges, and gives any maximum of the density on a bond between two like atoms of a non-metal or metalloid to those atoms.", "Electrons between the atoms, as in an electride, count as an atom's unless the density has a maximum there."], "values": {"mean_charges_e": {"Nb": 0.57, "V": 0.7, "Rh": -1.9}, "mean_basin_volumes_Å3": {"Nb": 15.2, "V": 11.5, "Rh": 21.0}}, "structure": {"cell": {"a": 7.006, "c": 8.613}, "sites": [["Nb", "9d", 0.2534, 0, 0], ["V", "9e", 0.7543, 0, 0.5], ["Rh", "6c", 0, 0, 0.2533]], "relaxed_in": "r²SCAN", "starting_structure": "a calculated one from the Open Quantum Materials Database"}, "ground_state": {"method": "r²SCAN", "program": "our DFT code", "energy_above_hull_meV_per_atom": 43, "magnetic_order": "none"}, "run_times": {"this_property": ["Our DFT code, r²SCAN single point with Bader charges (8 atoms, 686 k-points): 42 s on 4 vCPUs (AMD EPYC)."]}}